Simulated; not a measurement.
{"formula": "Ba2OS", "space_group": "Pmn2_1", "property": "large polarons", "method": {"name": "r²SCAN+rVV10, by Fröhlich's model and Feynman's solution of it, from the band masses, the Born charges and the vibrations at Γ, with the response to a field in r²SCAN", "program": "dft", "known_error": "In our tests on six simple semiconductors and halides, the electrons' coupling lay within 20% of the value that follows from measurements in five (listed by Devreese, arXiv:cond-mat/0004497) and was half of it in CuCl (whose measured phonon we took from memory), and holes, edges of d or f bands and compounds of Pb, Bi or Po weren't tested."}, "notes": ["Masses are in electron masses, at the polar phonons' energy from each band edge, and α is the Fröhlich coupling. The model leaves out short-range forces, which can trap a carrier whatever its α.", "The remaining notes are on the crystal's structure and ground state.", "The gap in r²SCAN+rVV10 is typically 20 to 30% too narrow, by our tests."], "structure": {"cell": {"a": 4.083, "b": 8.37, "c": 6.304}, "sites": [["Ba", "2a", 0, 0.0867, 0], ["Ba", "2a", 0, 0.6505, 0.0547], ["O", "2a", 0, 0.1193, 0.5964], ["S", "2a", 0, 0.6364, 0.5616]], "relaxed_in": "r²SCAN+rVV10", "starting_structure": "a calculated one from the Open Quantum Materials Database"}, "values": {"electron_frohlich_coupling": 2.37, "electron_polaron_binding_meV": 95, "electron_polaron_mass_m_e": 0.83, "hole_frohlich_coupling": 3.51, "hole_polaron_binding_meV": 144, "hole_polaron_mass_m_e": 2.7, "mean_longitudinal_polar_phonon_meV": 39}, "ground_state": {"method": "r²SCAN+rVV10", "program": "dft", "energy_above_hull_meV_per_atom": 78, "magnetic_order": "none"}, "notes_on_the_results": {"notes": ["ε∞ is 4.27 and ε₀ is 17.0, and 1/ε∞ − 1/ε₀, as a mean over directions, is 0.174. The longitudinal polar modes that screen most lie between 35 and 44 meV.", "Electrons, at Γ: the conductivity mass is 0.49, and α uses ⟨√m⟩² = 0.53. Summed over the polar modes, α is 2.37, and with a mean phonon of 39 meV the length √(ħ/2mω) is 13.7 Å. The polaron is bound by 95.3 meV, and its mass is 0.83. With the band's anisotropy, the coupling adds to the polaron's mass, to first order, as α = 2.66 would in a round band. By direction and band, the masses run from about 0.32 to 1.3 or more, so one mass stands for them only roughly.", "Holes, at Γ: the conductivity mass is 0.97, and α uses ⟨√m⟩² = 1.2. Summed over the polar modes, α is 3.51, and with a mean phonon of 39 meV the length √(ħ/2mω) is 9.1 Å. The polaron is bound by 144 meV, and its mass is 2.7. With the band's anisotropy, the coupling adds to the polaron's mass, to first order, as α = 4.61 would in a round band. By direction and band, the masses run from about 0.44 to 5.3 or more, so one mass stands for them only roughly.", "Each band within 0.12 eV of an edge is calculated out to 0.4 Å⁻¹ from it, and interpolated smoothly between the calculated directions. The conductivity mass is from the carriers' mean squared speed in those bands, by Boltzmann's weights. Their kT is set to two fifths of the phonons' energy, so that a parabolic band's current would be carried at that energy.", "For the coupling and the range of masses, a band is taken as a parabola in each direction, which understates α and the polaron's mass where it flattens further out. Where it doesn't reach the phonons' energy, the parabola is fitted where it comes nearest to that, and is rough. In the coupling, a split-off band counts by its Boltzmann factor at 300 K, or is left out if it's over 0.04 eV away and flat in some direction. A polaron's mass is the conductivity mass times the factor that Feynman's whole solution gives for the ellipsoid that best fits its band."]}, "run_times": {"this_property": ["r²SCAN+rVV10 finite-difference Γ-point phonons with their ground state (8 atoms, 80 k-points): 44 s on 16 vCPUs (Intel Xeon).", "r²SCAN DFPT permittivity and Born charges with their ground state (8 atoms, 80 k-points, further k-points of its own for the field's response): 18 s on 16 vCPUs (Intel Xeon).", "r²SCAN+rVV10 single point with band energies, 2 runs (8 atoms, 54 k-points): 11 s (bands at 7 k-points) and 15 s (bands at 56 k-points) on 4 vCPUs (Intel Xeon).", "Together these used 18 vCPU-minutes."]}}